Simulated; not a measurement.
{"formula": "AcFeN2", "space_group": "P3_121", "property": "refractive index and optical absorption", "method": {"name": "r²SCAN by independent particles, moved to HSE06's gap, without excitons, local fields, phonons or spin–orbit coupling", "program": "dft", "known_error": "We have no test on magnets, and in our tests on 54 other crystals with direct gaps over 1.2 eV, it missed the refractive index measured below the gap by 3% on average."}, "notes": ["In a magnet one shift for all transitions is crude, and those within an ion's own shell, which colour many such crystals, are missing.", "HSE06 can open a false gap in a magnetic chalcogenide, pnictide or intermetallic compound of V, Cr, Fe, Co or Ni that is really a metal, or make a real gap far too wide: in one of our tests three times the measured one.", "The onsets share the error of HSE06's gap. In our tests on 44 magnetic insulators of 3d metals, HSE06 missed the measured gap, mostly an edge of absorption, by 0.7 eV on average, and was usually too wide.", "The remaining notes are on the crystal's structure and ground state.", "r²SCAN can choose the wrong magnetic order, or give one to a crystal that really has none."], "caution": "The crystal's structure or ground state is in some doubt; see the notes after the results.", "values": {"refractive_index_at_long_wavelengths": 2.99, "electronic_permittivity": 8.91, "refractive_index_at_589_nm": 3.48, "refractive_index_at_589_nm_by_polarisation": {"across c": 3.4, "along c": 3.65}, "birefringence_at_long_wavelengths": 0.122, "birefringence_at_589_nm": 0.252, "abbe_number": null, "onset_of_direct_absorption_at_1_per_μm_eV": 2.58, "onset_above_band_gap_eV": 0.22, "onset_of_direct_absorption_at_10_per_μm_eV": 2.59, "direct_absorption_at_589_nm_per_μm": 0, "efficiency_of_an_ideal_solar_cell_0.5_μm_thick_by_direct_absorption_percent": 9.9}, "structure": {"cell": {"a": 5.764, "c": 6.602}, "sites": [["Fe", "3a", 0.4225, 0, "1/3"], ["Ac", "3b", 0.3477, 0, "5/6"], ["N", "6c", 0.1332, 0.699, 0.4602]], "relaxed_in": "r²SCAN", "starting_structure": "a calculated one from the Alexandria database"}, "ground_state": {"method": "r²SCAN", "program": "dft", "energy_above_hull_meV_per_atom": 0, "magnetic_order": "antiferromagnetic"}, "notes_on_the_results": {"notes": ["Every transition is moved up by 1.02 eV, which makes the least direct gap 2.58 eV, as in HSE06. The band gap in HSE06 is 2.36 eV, and without phonons nothing is absorbed between the two.", "The transition across r²SCAN's least direct gap is weak: its Kane energy 2|p|²/m is 0.19 eV, as a mean over polarisations (0.05 across c and 0.49 along c). The first transition at that point whose mean Kane energy is 1 eV or more lies 2.68 eV higher. But absorption is strong just above that gap, so the transition across the least direct gap doesn't describe the edge.", "Up to 10 eV, the mean ε₂, smoothed by 0.1 eV, has peaks of 13 at 3.2 eV and 6.4 at 8.3 eV.", "The mean index rises by 1.1303 from 656 to 486 nm, for an Abbe number of 2.2, which doesn't count, since the crystal absorbs at or near those wavelengths.", "Sunlight (AM1.5G) offers 8.0 mA/cm² above the band gap of 2.36 eV, of which a film 500 nm thick on a mirror, with no reflection at its front, absorbs 5.2 by direct transitions. With only the radiative loss of a perfect absorber with that gap, a film's efficiency would be 9.9%.", "The remaining notes are on the crystal's structure and ground state.", "Without a U, the gap in r²SCAN of a compound with moments on an open d shell can be several times too narrow."]}, "run_times": {"this_property": ["HSE06 single point with band energies (24 atoms, 9 k-points, bands at 4 k-points, spin-polarised): 81 s on 32 vCPUs (Intel Xeon).", "r²SCAN single point with independent-particle optics, 2 runs (24 atoms, 144 k-points, spin-polarised): 98 s (1 k-point for the optics, 138 empty bands) and 70 min (181 empty bands, k·p interpolation between the k-points) on 16 vCPUs (Intel Xeon).", "Together these used 20 vCPU-hours."]}}